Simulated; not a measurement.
{"material": "amorphous Zn₅₅In₃₇Sn₈ oxide", "family": "amorphous oxide semiconductors", "design": {"base": "Zn", "second": "Sn", "second_percent": 8, "third": "In", "third_percent": 37, "fourth": null, "fourth_percent": 0}, "nominal_atomic_percent": {"In": 16.34, "O": 55.85, "Sn": 3.53, "Zn": 24.28}, "method": "One cell of this glass, which learned potentials quenched from the melt and DFT then relaxed. One cell's values scatter about the glass's. Springs kept the hot anions from pairing. So fast a quench leaves more disorder than a real glass has, and the composition may really crystallise or unmix. VASP then calculated the cells in r²SCAN+rVV10 at one k-point, without spin. A learned potential proposes how the ions follow a strain or a field, and directions in which it slides are pinned. That can leave one cell's modulus a fifth too high. The moduli are Voigt's averages, an upper bound. Neighbours are counted within 1.32 times the cation's usual distance to its three nearest anions, and their means are over the cations. The mean bond length averages each kind of bond's median. The formation energy is from the elements' crystals and molecules, with no correction. The electrons' responses are plain r²SCAN's. The spectrum is of independent electrons on a finer mesh, with the empty bands raised by HSE06's shift. Tauc's line is fitted where α is 30,000 to 200,000 per cm, and no gap is given where it ends well below the cells' lowest transitions. The index is at 633 nm, from ε∞ in a finite field, with that spectrum's dispersion.", "check_against_measurements": {"summary": "Against measurements on dense films and bulk glasses of oxides and oxynitrides, this method's mean error, and its root-mean-square error in a change, were: density 1% low and 5% (45 cases); Young's modulus 18% low and 21% (29 cases); index 1% high and 3% (34 cases); dielectric constant κ 3% low and 37% (76 cases); Tauc gap 13% low and 23% (31 cases, and 1 with no value). Over amorphous materials of all sorts, they were 1% high and 2% for 50 bond lengths, and 1% high and 13% for 53 coordination numbers. No formation energy or thermal conductivity was compared.", "properties": {"density": {"bar": "met", "least_change_taken_as_resolved": "12%"}, "Young's modulus": {"bar": "missed, with an error in a change of 21% (23% among films), against a bar of 11% and 64% for predicting no change", "least_change_taken_as_resolved": "26%"}, "refractive index": {"bar": "missed, with an error in a change of 4.1% among films, against a bar of 3.5% and 19% for predicting no change", "least_change_taken_as_resolved": "7%"}, "dielectric constant κ": {"bar": "missed, with an error in a change of 37% (45% among films), against a bar of 15% and 90% for predicting no change", "least_change_taken_as_resolved": "57%"}, "mean bond length": {"bar": "missed, with an error in a change of 2.7% among films, against a bar of 2% and 22% for predicting no change", "least_change_taken_as_resolved": "4%"}, "mean coordination number": {"bar": "missed, with an error in a change of 13% (15% among films), against a bar of 10% and 69% for predicting no change", "least_change_taken_as_resolved": "17%"}}}, "atoms_in_the_cell": {"In": 16, "O": 54, "Sn": 3, "Zn": 24}, "density_g_per_cm3": 6.249, "youngs_modulus_gpa": 95.415, "mean_coordination": 4.884, "mean_bond_length_angstrom": 2.072, "formation_energy_ev_per_atom": -1.649, "bulk_modulus_gpa": 106.095, "shear_modulus_gpa": 35.336, "failures": [], "structure_from_the_learned_potential": {"cubic_cell_side_angstrom": 10.739, "positions_angstrom": {"In": [[6.847, 2.418, 6.47], [1.052, 8.594, 1.457], [1.9, 9.63, 7.087], [3.537, 1.03, 5.301], [10.441, 9.786, 9.426], [5.123, 8.78, 6.59], [4.961, 0.512, 8.749], [8.517, 8.593, 1.954], [9.341, 6.501, 10.145], [10.245, 4.909, 5.166], [4.933, 3.161, 3.037], [6.508, 0.354, 1.061], [6.505, 10.671, 4.178], [3.402, 0.593, 1.555], [0.332, 4.424, 8.247], [5.849, 5.802, 0.146]], "O": [[0.859, 0.51, 8.329], [4.182, 10.533, 10.517], [5.161, 10.293, 2.427], [8.017, 1.08, 5.288], [9.889, 8.366, 0.273], [1.745, 9.015, 10.328], [5.252, 2.386, 7.908], [6.972, 9.028, 0.554], [1.704, 1.688, 0.902], [5.846, 7.037, 5.601], [7.024, 4.458, 6.56], [2.637, 2.585, 6.352], [5.67, 9.258, 8.518], [4.138, 7.345, 2.996], [7.06, 7.738, 3.158], [4.532, 7.366, 0.29], [0.98, 5.496, 6.583], [1.977, 8.096, 5.32], [9.511, 6.995, 5.294], [8.095, 2.413, 1.23], [8.737, 9.081, 8.234], [10.22, 3.06, 9.511], [9.02, 6.046, 1.403], [1.41, 0.227, 5.506], [10.63, 1.537, 3.268], [8.736, 3.989, 3.986], [8.205, 1.493, 7.865], [7.43, 3.901, 9.832], [6.403, 4.848, 2.06], [2.481, 4.436, 1.632], [7.252, 6.634, 9.57], [3.664, 5.158, 6.832], [0.499, 8.333, 7.955], [4.585, 4.465, 9.922], [9.393, 5.819, 8.163], [3.204, 7.992, 7.98], [2.08, 3.403, 9.022], [10.278, 3.089, 6.29], [1.175, 6.838, 2.598], [4.353, 4.804, 4.127], [5.072, 2.118, 1.281], [2.223, 9.892, 2.657], [10.337, 9.066, 3.055], [10.461, 3.811, 1.646], [7.122, 9.405, 5.811], [6.648, 1.187, 9.96], [0.791, 5.886, 10.081], [3.024, 1.979, 3.324], [1.244, 4.318, 4.024], [3.726, 10.654, 7.182], [9.579, 0.573, 10.632], [4.526, 9.88, 4.885], [7.968, 10.652, 2.566], [5.497, 1.886, 4.711]], "Sn": [[8.496, 2.13, 9.764], [8.447, 4.22, 2.019], [1.322, 2.903, 2.519]], "Zn": [[1.01, 1.838, 9.846], [5.697, 2.948, 10.256], [0.525, 5.514, 1.33], [1.684, 7.379, 9.242], [5.313, 8.429, 1.745], [9.426, 1.054, 1.806], [9.666, 7.535, 7.197], [8.207, 10.523, 6.985], [2.781, 4.308, 10.536], [7.545, 5.062, 8.272], [3.269, 8.765, 3.933], [3.982, 8.707, 9.782], [0.869, 1.749, 6.743], [7.219, 8.627, 9.428], [0.695, 10.561, 3.79], [0.359, 7.687, 4.277], [2.602, 4.255, 5.386], [2.923, 5.857, 2.903], [2.507, 6.709, 6.635], [7.658, 7.673, 5.029], [9.415, 2.204, 4.705], [5.71, 6.325, 3.567], [5.381, 5.263, 6.109], [3.656, 3.482, 7.88]]}}, "structure_relaxed_by_dft": {"cubic_cell_side_angstrom": 10.712, "positions_angstrom": {"In": [[6.863, 2.414, 6.44], [1.053, 8.579, 1.445], [1.897, 9.608, 7.07], [3.529, 1.039, 5.296], [10.416, 9.757, 9.399], [5.098, 8.731, 6.582], [4.967, 0.53, 8.715], [8.493, 8.554, 1.949], [9.305, 6.496, 10.109], [10.195, 4.891, 5.166], [4.92, 3.162, 3.033], [6.488, 0.349, 1.054], [6.486, 10.624, 4.171], [3.4, 0.601, 1.553], [0.342, 4.427, 8.247], [5.821, 5.801, 0.139]], "O": [[0.845, 0.499, 8.303], [4.187, 10.537, 10.489], [5.143, 10.265, 2.429], [8.009, 1.052, 5.263], [9.865, 8.354, 0.269], [1.766, 8.992, 10.296], [5.269, 2.393, 7.864], [6.946, 8.991, 0.555], [1.718, 1.706, 0.894], [5.83, 7.002, 5.604], [7.031, 4.452, 6.511], [2.615, 2.584, 6.336], [5.655, 9.253, 8.491], [4.125, 7.321, 3.003], [7.032, 7.735, 3.161], [4.488, 7.347, 0.291], [0.977, 5.481, 6.568], [1.975, 8.084, 5.306], [9.486, 6.967, 5.271], [8.073, 2.402, 1.227], [8.726, 9.044, 8.212], [10.204, 3.055, 9.498], [8.969, 6.057, 1.395], [1.395, 0.227, 5.496], [10.617, 1.536, 3.25], [8.691, 3.977, 3.972], [8.203, 1.487, 7.843], [7.426, 3.907, 9.814], [6.368, 4.841, 2.058], [2.502, 4.416, 1.65], [7.219, 6.62, 9.536], [3.659, 5.148, 6.838], [0.508, 8.304, 7.94], [4.578, 4.453, 9.888], [9.368, 5.796, 8.137], [3.219, 7.972, 7.953], [2.079, 3.382, 9.001], [10.226, 3.082, 6.281], [1.171, 6.826, 2.58], [4.338, 4.786, 4.149], [5.058, 2.12, 1.278], [2.219, 9.875, 2.635], [10.308, 9.046, 3.04], [10.431, 3.817, 1.642], [7.093, 9.367, 5.809], [6.642, 1.178, 9.929], [0.772, 5.878, 10.048], [3.016, 1.978, 3.326], [1.223, 4.331, 4.014], [3.699, 10.662, 7.183], [9.565, 0.567, 10.607], [4.513, 9.861, 4.894], [7.943, 10.613, 2.56], [5.495, 1.884, 4.698]], "Sn": [[8.482, 2.129, 9.742], [8.418, 4.218, 2.005], [1.317, 2.905, 2.52]], "Zn": [[1.008, 1.815, 9.819], [5.7, 2.945, 10.247], [0.537, 5.505, 1.311], [1.706, 7.346, 9.215], [5.288, 8.402, 1.745], [9.399, 1.037, 1.809], [9.656, 7.51, 7.169], [8.185, 10.488, 6.966], [2.794, 4.227, 10.536], [7.506, 5.063, 8.236], [3.267, 8.758, 3.915], [3.968, 8.709, 9.761], [0.848, 1.749, 6.726], [7.197, 8.614, 9.394], [0.697, 10.534, 3.778], [0.358, 7.673, 4.266], [2.567, 4.256, 5.393], [2.9, 5.845, 2.925], [2.511, 6.69, 6.604], [7.637, 7.638, 5.033], [9.4, 2.182, 4.676], [5.698, 6.302, 3.558], [5.356, 5.205, 6.051], [3.66, 3.464, 7.868]]}}, "run_times": ["melt and quench on the learned potential PET-MAD-S 1.6 (with VASP's single points, to correct its pressure), 6 runs (97 to 100 atoms): 2,416 to 3,701 s each on 16 vCPUs (AMD EPYC, Intel Xeon).", "r²SCAN+rVV10 relaxation in VASP, 6 runs (97 to 100 atoms): 720 to 4,071 s each on 16 vCPUs (AMD EPYC, Intel Xeon).", "r²SCAN response to a field in VASP, 4 runs (97 to 100 atoms): 2,729 to 3,262 s each on 16 vCPUs (AMD EPYC).", "r²SCAN+rVV10 force constants in VASP, 4 runs (97 to 100 atoms): 1,243 to 2,462 s each on 16 vCPUs (AMD EPYC, Intel Xeon).", "r²SCAN+rVV10 elastic constants in VASP, 6 runs (97 to 100 atoms): 2,258 to 4,437 s each on 16 vCPUs (AMD EPYC, Intel Xeon).", "HSE06 levels in VASP, 4 runs (97 to 100 atoms): 256 to 426 s each on 16 vCPUs (AMD EPYC).", "r²SCAN optical spectrum in VASP, 4 runs (97 to 100 atoms): 1,548 to 2,588 s each on 16 vCPUs (AMD EPYC, Intel Xeon)."]}